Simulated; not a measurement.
{"material": "GaN with Lu on 16.7% of the cation sites, stress-free", "series": ["GaN with 8 X on cation sites, in a cell of 48 formula units, stress-free: the element X changes", "Wurtzites with 8 Lu on cation sites, in a cell of 48 formula units, stress-free: the host changes", "GaN with n Lu on cation sites, in a cell of 48 formula units, stress-free: the number n changes"], "method": "Plane-wave PAW DFT in our DFT code, with static nuclei, in a neutral periodic cell of 48 formula units, Ga40Lu8N48. Structures were searched with the learned potential PET-MAD, which also proposed the steps, and relaxed on r²SCAN+rVV10's forces at the k-point (¼, ¼, ¼). Values in r²SCAN, PBEsol and LDA are each relaxed again in that functional, on its own lattice, and HSE06's are single points on the r²SCAN+rVV10 structures. Energies, gaps and charges are taken on four k-points that include Γ, after a search for lower electronic states, which also tries spin in the main method, and in the others if the gap is narrow. A gap is between the last filled and the first empty level there, a defect's included. The smooth cutoff is centred at 570 eV, or 510 eV in HSE06. The cell's size and c/a are free, and it keeps its hexagonal or cubic shape. The cations are in one fixed quasi-random arrangement. Coordinations are Hoppe's effective ones, with their weighted bond lengths. The layered structure is the wurtzite's own cell, relaxed with each column's mean buckling held at zero, so it needn't be a minimum. Rock salt and zinc blende have a quasi-random arrangement of their own. Two cells' levels are lined up by the mean electrostatic potential at their N atoms. There is no vibrational, surface or interface energy.", "known_errors": ["The checks against measurements give mean differences, for r²SCAN+rVV10 unless another method is named. Our marks were set beforehand. A value's is in brackets, and changes between compositions or stresses have to be within 50% of their size, with 80% going the right way.", "The lattice constant a, against AlScN and GaScN films: 0.8% off on 13 values (mark 1%); the changes are 31% off; 9 of 9 go the right way. This met our marks.", "The ratio c/a, against AlScN, AlBN, GaScN and ZnMgO films: 0.9% off on 20 values (mark 1.5%); the changes are 33% off; 12 of 12 go the right way. This met our marks.", "The HSE06 gap, against AlScN, AlBN, AlYN and ZnMgO films: 12% off on 13 values (mark 10%); the changes are 39% off; 7 of 8 go the right way. This missed our marks.", "The dopant's share past which rock salt is lower than wurtzite, against where it first appears in films: 33% off on 4 values (mark 25%). This missed our marks. It's 49% against 35 to 40% in AlScN, 37% against 58% in ZnMgO, and 19% against 30% in AlCrN.", "Other dopants weren't checked, nor the effects of vacancies or strain.", "VASP's r²SCAN+rVV10 differs by 1% on 7 energies (of 339 meV per formula unit on average).", "In undoped crystals, on 33 energies (of 350 meV per formula unit on average), the differences from the RPA are 3% for r²SCAN+rVV10, 5% for r²SCAN, 9% for PBEsol, 6% for LDA and 4% for HSE06.", "A doped cell's stress-free phases are searched twice, the second time harder. So a lower form may remain.", "Another quasi-random arrangement of the dopants changed 36 energies between phases by 5% on average, and 27 meV per formula unit at most."], "energy_over_the_wurtzite_phase_meV_per_formula_unit": {"layered hexagonal (held flat)": {"r²SCAN+rVV10": 352.1, "r²SCAN": 360.3, "PBEsol": 329.8, "LDA": 340.4, "HSE06": 357.7, "methods_agree_on_the_sign": "yes"}, "rock salt": {"r²SCAN+rVV10": 633.8, "r²SCAN": 689.7, "PBEsol": 600.9, "LDA": 610.4, "HSE06": 701.6, "methods_agree_on_the_sign": "yes"}, "zinc blende": {"r²SCAN+rVV10": 39.4, "r²SCAN": 39.5, "PBEsol": 34.6, "LDA": 34.0, "HSE06": 46.3, "methods_agree_on_the_sign": "yes"}}, "lowest_of_these": {"r²SCAN+rVV10": "wurtzite", "r²SCAN": "wurtzite", "PBEsol": "wurtzite", "LDA": "wurtzite", "HSE06": "wurtzite"}, "changes": {"from": "GaN, stress-free", "the layered hexagonal (held flat) phase's energy over the wurtzite phase's, in meV per formula unit": {"r²SCAN+rVV10": -138.1, "r²SCAN": -135.1, "PBEsol": -138.3, "LDA": -146.6, "HSE06": -132.0, "methods_agree_on_the_sign": "yes"}, "the rock salt phase's energy over the wurtzite phase's, in meV per formula unit": {"r²SCAN+rVV10": -257.5, "r²SCAN": -257.4, "PBEsol": -259.6, "LDA": -270.2, "HSE06": -253.5, "methods_agree_on_the_sign": "yes"}, "the zinc blende phase's energy over the wurtzite phase's, in meV per formula unit": {"r²SCAN+rVV10": 25.7, "r²SCAN": 25.5, "PBEsol": 23.0, "LDA": 23.2, "HSE06": 27.4, "methods_agree_on_the_sign": "yes"}, "the wurtzite phase's gap, in eV": {"r²SCAN+rVV10": 0.05, "r²SCAN": 0.06, "PBEsol": 0.09, "LDA": 0.08, "HSE06": 0.0, "methods_agree_on_the_sign": "too close to tell"}, "the wurtzite phase's last filled and first empty levels, in eV": {"HSE06": [-0.38, -0.38]}}, "phases": {"wurtzite": {"search": "PET-MAD relaxed 51 starts, of which 51 kept this phase, and r²SCAN+rVV10 refined 2.", "r²SCAN+rVV10": {"a_A": 3.265, "c_A": 5.229, "c_over_a": 1.601, "mean_u": 0.3812, "least_and_most_buckling_of_a_column_A": [0.39, 0.69], "volume_per_cation_site_A3": 24.14, "by_element": {"Ga": {"coordination": 4.0, "bond_A": 1.956, "bader_charge_e": 1.65}, "Lu": {"coordination": 4.0, "bond_A": 2.156, "bader_charge_e": 1.96}, "N": {"coordination": 3.8, "bond_A": 1.975, "bader_charge_e": -1.7}}}, "r²SCAN": {"a_A": 3.272, "c_A": 5.243}, "PBEsol": {"a_A": 3.269, "c_A": 5.238}, "LDA": {"a_A": 3.238, "c_A": 5.19}, "gap_eV": {"r²SCAN+rVV10": 2.42, "r²SCAN": 2.42, "PBEsol": 1.98, "LDA": 2.21, "HSE06": 3.26}}, "layered hexagonal (held flat)": {"r²SCAN+rVV10": {"a_A": 3.405, "c_A": 4.681, "c_over_a": 1.375, "mean_u": 0.5, "least_and_most_buckling_of_a_column_A": [0.0, 0.0], "volume_per_cation_site_A3": 23.5, "by_element": {"Ga": {"coordination": 3.6, "bond_A": 1.966, "bader_charge_e": 1.68}, "Lu": {"coordination": 4.7, "bond_A": 2.192, "bader_charge_e": 1.96}, "N": {"coordination": 3.6, "bond_A": 1.993, "bader_charge_e": -1.72}}}, "r²SCAN": {"a_A": 3.407, "c_A": 4.72}, "PBEsol": {"a_A": 3.411, "c_A": 4.681}, "LDA": {"a_A": 3.381, "c_A": 4.631}, "gap_eV": {"r²SCAN+rVV10": 1.6, "r²SCAN": 1.58, "PBEsol": 1.15, "LDA": 1.38, "HSE06": 2.41}, "last_filled_and_first_empty_levels'_shifts_from_the_wurtzite_phase_eV": {"HSE06": [0.76, -0.09]}}, "rock salt": {"search": "PET-MAD relaxed 51 starts, of which 51 kept this phase, and r²SCAN+rVV10 refined 2.", "r²SCAN+rVV10": {"a_A": 4.319, "volume_per_cation_site_A3": 20.14, "by_element": {"Ga": {"coordination": 5.8, "bond_A": 2.128, "bader_charge_e": 1.71}, "Lu": {"coordination": 5.9, "bond_A": 2.256, "bader_charge_e": 1.99}, "N": {"coordination": 5.8, "bond_A": 2.144, "bader_charge_e": -1.75}}}, "r²SCAN": {"a_A": 4.331}, "PBEsol": {"a_A": 4.325}, "LDA": {"a_A": 4.286}, "gap_eV": {"r²SCAN+rVV10": 1.41, "r²SCAN": 1.57, "PBEsol": 0.91, "LDA": 0.9, "HSE06": 2.3}, "last_filled_and_first_empty_levels'_shifts_from_the_wurtzite_phase_eV": {"HSE06": [0.52, -0.45]}}, "zinc blende": {"search": "PET-MAD relaxed 51 starts, of which 51 kept this phase, and r²SCAN+rVV10 refined 2.", "r²SCAN+rVV10": {"a_A": 4.59, "volume_per_cation_site_A3": 24.17, "by_element": {"Ga": {"coordination": 4.0, "bond_A": 1.958, "bader_charge_e": 1.63}, "Lu": {"coordination": 4.0, "bond_A": 2.149, "bader_charge_e": 1.93}, "N": {"coordination": 3.9, "bond_A": 1.977, "bader_charge_e": -1.68}}}, "r²SCAN": {"a_A": 4.6}, "PBEsol": {"a_A": 4.595}, "LDA": {"a_A": 4.552}, "gap_eV": {"r²SCAN+rVV10": 2.37, "r²SCAN": 2.36, "PBEsol": 1.92, "LDA": 2.14, "HSE06": 3.2}, "last_filled_and_first_empty_levels'_shifts_from_the_wurtzite_phase_eV": {"HSE06": [-0.09, -0.15]}}}, "r²SCAN+rVV10_structure_of_the_wurtzite_phase": {"cell_A": [[9.796, 0.0, 0.0], [0.0, 11.311, 0.0], [0.0, 0.0, 10.458]], "fractional_positions": {"Ga": "0.0017 0.0007 0.0001; 0.1638 0.2474 0.9989; 0.9986 0.1631 0.2498; 0.1614 0.4092 0.2485; 0.9944 0.0001 0.5005; 0.1588 0.2498 0.5001; 0.9980 0.1668 0.7499; 0.1631 0.4117 0.7522; 0.0063 0.5030 0.9972; 0.1584 0.7548 0.0020; 0.0024 0.6725 0.2507; 0.1587 0.9227 0.2483; 0.9954 0.4995 0.5053; 0.1575 0.7550 0.5002; 0.9973 0.6675 0.7490; 0.1593 0.9208 0.7528; 0.3288 0.9995 0.0021; 0.4992 0.2507 0.0040; 0.3299 0.1720 0.2467; 0.5054 0.4044 0.2515; 0.5051 0.2448 0.4967; 0.3301 0.1611 0.7527; 0.3303 0.4912 0.0120; 0.4991 0.7521 0.9988; 0.5032 0.9247 0.2524; 0.5070 0.7530 0.5054; 0.4994 0.9191 0.7494; 0.8344 0.2509 0.9965; 0.6697 0.1618 0.2539; 0.6737 0.9979 0.5024; 0.8340 0.2496 0.5042; 0.6691 0.1652 0.7462; 0.8390 0.4184 0.7536; 0.6645 0.4995 0.9987; 0.8418 0.7497 0.9979; 0.8383 0.9192 0.2529; 0.6750 0.5001 0.5080; 0.8351 0.7496 0.5044; 0.6744 0.6716 0.7520; 0.8398 0.9151 0.7481", "Lu": "0.3317 0.0025 0.4927; 0.5034 0.4073 0.7481; 0.3283 0.6714 0.2355; 0.3297 0.4956 0.4841; 0.3283 0.6706 0.7553; 0.6680 0.0010 0.9937; 0.8400 0.4137 0.2465; 0.6692 0.6719 0.2483", "N": "0.9980 0.0036 0.1872; 0.1605 0.2466 0.1858; 0.9961 0.1640 0.4392; 0.1417 0.4077 0.4333; 0.9982 0.0043 0.6880; 0.1645 0.2465 0.6899; 0.9987 0.1658 0.9371; 0.1667 0.4127 0.9408; 0.0183 0.5122 0.1819; 0.1498 0.7654 0.1849; 0.9975 0.6638 0.4398; 0.1478 0.9142 0.4333; 0.0026 0.5003 0.6935; 0.1488 0.7609 0.6864; 0.0027 0.6653 0.9354; 0.1650 0.9188 0.9408; 0.3309 0.0041 0.1952; 0.5033 0.2411 0.1907; 0.3301 0.1863 0.4319; 0.5221 0.4080 0.4414; 0.3282 0.9968 0.6989; 0.4980 0.2266 0.6812; 0.3326 0.1665 0.9421; 0.4957 0.4164 0.9531; 0.3344 0.4788 0.2032; 0.5017 0.7708 0.1806; 0.3325 0.6847 0.4476; 0.5172 0.9130 0.4385; 0.3211 0.4927 0.6886; 0.5143 0.7568 0.6913; 0.3285 0.6616 0.9685; 0.4837 0.9115 0.9343; 0.6709 0.9998 0.1998; 0.8332 0.2339 0.1826; 0.6718 0.1629 0.4419; 0.8340 0.4152 0.4531; 0.6716 0.9985 0.6948; 0.8338 0.2519 0.6918; 0.6653 0.1839 0.9313; 0.8371 0.4193 0.9445; 0.6552 0.4935 0.1825; 0.8485 0.7595 0.1835; 0.6695 0.6648 0.4543; 0.8346 0.9137 0.4417; 0.6820 0.5079 0.6947; 0.8368 0.7517 0.6907; 0.6686 0.6684 0.9431; 0.8498 0.9097 0.9330"}}, "run_times": ["one phase's search with PET-MAD, and its r²SCAN+rVV10 relaxations in our DFT code, 3 runs (96 atoms): 160 to 190 s each on 4 vCPUs (AMD EPYC).", "one phase's search with PET-MAD, and its r²SCAN+rVV10 relaxations in our DFT code, 3 runs (96 atoms): 116 to 183 s each on 8 vCPUs (AMD EPYC).", "one route's r²SCAN+rVV10 relaxations and elastic bands in our DFT code, with starts and steps from PET-MAD (96 atoms): 799 s on 4 vCPUs (AMD EPYC).", "r²SCAN+rVV10 single points in our DFT code, with a search for lower electronic states and Bader charges (96 atoms): 442 s on 16 vCPUs (AMD EPYC).", "the phases, bands and saddle relaxed again in r²SCAN, in our DFT code, with steps from PET-MAD (96 atoms): 723 s on 8 vCPUs (AMD EPYC).", "r²SCAN single points in our DFT code, with a search for lower electronic states (96 atoms): 101 s on 16 vCPUs (AMD EPYC).", "the phases, bands and saddle relaxed again in PBEsol, in our DFT code, with steps from PET-MAD (96 atoms): 582 s on 8 vCPUs (AMD EPYC).", "PBEsol single points in our DFT code, with a search for lower electronic states (96 atoms): 95 s on 16 vCPUs (AMD EPYC).", "the phases, bands and saddle relaxed again in LDA, in our DFT code, with steps from PET-MAD (96 atoms): 543 s on 8 vCPUs (AMD EPYC).", "LDA single points in our DFT code, with a search for lower electronic states (96 atoms): 72 s on 16 vCPUs (AMD EPYC).", "HSE06 single points in our DFT code, with a search for lower electronic states (96 atoms): 55 s on one H200."]}